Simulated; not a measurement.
{"formula": "InF3", "space_group": "Im-3", "property": "band gap", "method": {"name": "HSE06, without phonons or spin–orbit coupling, but for the values that name the coupling", "program": "dft"}, "structure": {"cell": {"a": 8.01}, "sites": [["In", "8c", 0.25, 0.25, 0.25], ["F", "24g", 0, 0.1986, 0.2932]], "relaxed_in": "r²SCAN", "starting_structure": "a calculated one from the Open Quantum Materials Database"}, "values": {"band_gap_eV": 6.38, "gap_type": "direct", "valence_top_at": "Γ", "conduction_bottom_at": "Γ", "least_direct_gap_eV": 6.38, "band_gap_with_spin_orbit_eV": 6.38}, "measured": ["Measured on InF3 (R-3c): band gap 8.2 eV."], "ground_state": {"method": "r²SCAN", "program": "dft", "energy_above_hull_meV_per_atom": 7, "band_gap_eV": 5.12, "magnetic_order": "none"}, "notes_on_the_results": {"notes": ["The valence bands are as high at H, to within 0.01 eV.", "Spin–orbit coupling doesn't change the gap in r²SCAN on this structure, and so is taken not to change HSE06's.", "The remaining notes are on the crystal's structure and ground state.", "The crystal lies 7 meV per atom above another structure of this formula, a measured one (COD 1535574) in space group R-3c."], "on_the_method": {"known_error": "In our tests on 19 halides to which it gave over 6 eV, HSE06 was 2 eV narrower than the measured gap on average."}}, "run_times": {"this_property": ["HSE06 single point with band energies (16 atoms, 3×3×3 k-mesh, bands at 3 k-points): 13 s on 16 vCPUs (AMD EPYC).", "r²SCAN+SOC single point with band energies (16 atoms, 32 k-points, with a search for the band edges over many further k-points): 7 s on 16 vCPUs (AMD EPYC).", "Together these used 5.3 vCPU-minutes.", "Of these, the runs added for a study of the band edges with spin–orbit coupling (methods run: r²SCAN+SOC) used 1.9 vCPU-minutes.", "A calculation may also rest on runs that weren't added for it."]}}